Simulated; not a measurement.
{"step": "PF2O* → PF2* + O*", "face": "Pt(111)", "about": "Part of a network of reactions for the thermal atomic layer deposition of Pt on itself. The slab was cut from the crystal at rev-vdW-DF2's lattice (a = 3.954 Å), and is 6.8 Å thick, with its lowest 50% of atoms held. In rev-vdW-DF2's tests of this slab with Cl, CO and an adatom, a finer k-mesh than the energies' moved an energy of adsorption by up to 0.02 eV (1.5%), a wider cell (where the site was the same) by 0.03 eV (1.7%), and more held layers by 0.04 eV (2.7%), where the percentages are of those energies' mean size.", "method": "Plane-wave PAW DFT in our DFT code. rev-vdW-DF2 made the structures and vibrations, from starts that learned potentials proposed, and r²SCAN+rVV10, optB88-vdW and RPBE are single points on those structures. optB88-vdW is close kin to rev-vdW-DF2, so their agreement shows little, and RPBE has no dispersion, so it binds large fragments too weakly. A star marks what is adsorbed. Each fragment is alone in its cell on a clean face, where a film that grows is crowded and rough. Energies are electronic, with no zero-point energy unless they say so. The slab is Pt76, with its lowest 38 atoms held, in a cell of 1.29 nm² by 22.5 Å, with a dipole correction. Its k-mesh is 2×2 shifted for structures and 3×3 shifted for energies, which are extrapolated from a Gaussian smearing of 0.2 eV. Each energy had a search for lower electronic states. rev-vdW-DF2's also tested for a magnet, and the other methods have spin only where it found one. Wavenumbers are with the slab held still, so by the reduced mass the stretch of a bond to one of its atoms is too low, by up to about half where that atom is much the lighter. Reactants and products are each at their lowest found, and apart, from runs that aren't among those timed here. Atoms count as bonded within 1.22 times the sum of their covalent radii plus 0.1 Å, and hollows of different stacking aren't told apart.", "search": "The learned potential PET-MAD began 18 scans and 40 guesses with the bonds half made, and refined the lowest, which it also tried at 24 other places. Another learned potential climbed from 32 copies of the lowest tops. DFT tried 3 of the lowest paths, and a lower one may exist. Moves between sites and conformers are taken to be faster than the step. One calculator jumped between all these structures, which is the likely cause of any warning on its trajectory's energy.", "known_errors": ["Against 15 barriers of small molecules on Ru, Rh, Ir and NiAl, derived from measurements (three are those of functionals that match molecular beams, one of them RPBE), the mean absolute error was 0.41 eV (46% of the mean size) in rev-vdW-DF2, 0.50 (55%) in r²SCAN+rVV10, 0.35 (39%) in optB88-vdW and 0.16 (18%) in RPBE. On average rev-vdW-DF2 put the 7 from the gas 0.56 eV (77%) too low, the 5 splittings on the surface 0.29 eV (31%) too low and the 3 recombinations 0.28 eV (22%) too high. In rev-vdW-DF2, 29 differences between them of over 0.2 eV (0.87 on average) were 58% off, and 86% had the right sign. So rev-vdW-DF2 missed our pass mark (0.2 eV and 25%, with differences under 50% off and 85% right in sign). RPBE met it. Trends between faces are barely tested. No measured case had a halogen, a precursor or a large ligand, or was on Mo or a silicide.", "A random 162 steps were searched again on PET-MAD alone, about three times as hard and from another seed. In rev-vdW-DF2 its top was over 0.1 eV lower (about 14% of a typical barrier) in 24, and that much higher in 11. Only 10 of the lower ones were converged saddles that lead to the products, and those were at most 0.5 eV lower.", "As a test of the program alone, VASP made r²SCAN+rVV10 single points on the same structures for 1099 steps of smaller fragments without spin. Its barriers differed from our DFT code's by a mean 0.004 eV (0.6% of their mean size), and by at most 0.03."], "outcome": "The top is a saddle that was converged on DFT's forces, with a negative curvature along its mode. DFT relaxations from its two sides gave the structures before and after it. Those could stop at 0.05 eV/Å, so either may be a shelf and no true minimum.", "top_above_the_reactants_eV": {"rev-vdW-DF2": 2.05, "r²SCAN+rVV10": 2.19, "optB88-vdW": 2.11, "RPBE": 2.23, "range": "0.18 eV, 8% of their mean size (0.14 eV without RPBE)"}, "reaction_energy_eV": {"rev-vdW-DF2": 0.78, "r²SCAN+rVV10": 0.73, "optB88-vdW": 0.86, "RPBE": 0.97, "range": "0.24 eV, 29% of their mean size (0.13 eV without RPBE)", "signs": "agree"}, "rates": {"about": "By transition-state theory, at kT/h over the highest in free energy of the top and the two sides, with no tunnelling, diffusion or count of equivalent paths. Where two fragments meet, a constant is per site, and is to be multiplied by both coverages. The adsorbate's atoms vibrate harmonically on a rigid slab, with imaginary modes and those under 50 cm⁻¹ raised to that, which understates the entropy of what is loosely bound.", "°C": [200, 300, 400], "forward": {"rev-vdW-DF2_zero_point_change_to_the_top_eV": -0.06, "rev-vdW-DF2_prefactor_over_the_top_at_300_°C_per_s": "2.9e+12", "log10_rate_constant_per_s": {"rev-vdW-DF2": [-8.8, -5.0, -2.4], "r²SCAN+rVV10": [-10.3, -6.3, -3.4], "optB88-vdW": [-9.5, -5.6, -2.9], "RPBE": [-10.7, -6.6, -3.8], "range": [1.9, 1.6, 1.4], "range_without_RPBE": [1.5, 1.3, 1.0]}}, "backward": {"rev-vdW-DF2_zero_point_change_to_the_top_eV": -0.03, "rev-vdW-DF2_prefactor_over_the_top_at_300_°C_per_s": "5.9e+12", "log10_rate_constant_per_s": {"rev-vdW-DF2": [-0.4, 1.9, 3.5], "r²SCAN+rVV10": [-2.5, 0.2, 2.1], "optB88-vdW": [-0.3, 2.0, 3.6], "RPBE": [-0.4, 1.9, 3.6], "range": [2.2, 1.8, 1.5], "range_without_RPBE": [2.2, 1.8, 1.5]}}}, "in_rev-vdW-DF2": {"apart": {"PF2O*": "O to 1 Pt; P to 1 Pt", "PF2*": "P to 2 Pt", "O*": "O to 3 Pt"}, "along_the_path": {"before": {"eV_against_the_top_on_the_structures_mesh": -2.06, "parting_O1–P2_Å": 1.53, "bonded": "O to 1 Pt; P to 1 Pt"}, "top": {"eV_against_the_top_on_the_structures_mesh": 0.0, "parting_O1–P2_Å": 2.24, "bonded": "O to 2 Pt; P to 2 Pt"}, "after": {"eV_against_the_top_on_the_structures_mesh": -0.78, "parting_O1–P2_Å": 3.01, "bonded": "O to 3 Pt; P to 3 Pt"}}, "at_the_top": {"bonds_to_the_slab_Å": {"O1–Pt(s)": [2.02, 2.06], "P2–Pt(s)": [2.25, 2.28]}, "own_bonds_Å": {"P2–F3": 1.58, "P2–F4": 1.59}, "bader_charge_e": -0.29, "bader_charges_e": {"O1": -0.73, "P2": 1.99, "F3": -0.77, "F4": -0.78}, "work_function_eV": {"clean": 5.95, "with_it": 6.03}, "d_band_centre_of_the_bonded_atoms_when_clean_eV": -2.18, "largest_move_of_a_slab_atom_Å": 0.23, "wavenumbers_cm-1": "198i 87 121 137 191 227 283 366 433 453 765 814", "structure_Å": "O1 0.00 0.00 1.44; P2 -2.04 0.85 1.83; F3 -1.88 -0.21 2.99; F4 -2.58 1.97 2.83; Pt(s) -0.81 -1.18 0.01; Pt(s) 1.41 0.70 0.10; Pt(s) -3.38 0.12 0.19; Pt(s) -1.22 2.02 0.05"}}, "run_times": ["a search for a fragment's poses with the learned potential PET-MAD (80 atoms): 479 s on 16 vCPUs (AMD EPYC).", "a search for a step's saddles with the learned potential PET-MAD (80 atoms): 1,486 s on 16 vCPUs (AMD EPYC).", "rev-vdW-DF2 search for a saddle and its ends in our DFT code, with the learned potential PET-MAD choosing the steps (80 atoms): 3,537 s on 16 vCPUs (Intel Xeon).", "rev-vdW-DF2 relaxation of a slab in our DFT code (76 atoms): 85 s on 16 vCPUs (Intel Xeon).", "rev-vdW-DF2 single point on a slab in our DFT code, with a search for lower electronic states, 3 runs (76 to 80 atoms): 46 to 1,287 s each on 16 vCPUs (AMD EPYC, Intel Xeon).", "r²SCAN+rVV10 single point on a slab in our DFT code, with a search for lower electronic states, 2 runs (76 to 80 atoms): 208 to 904 s each on 16 vCPUs (AMD EPYC, Intel Xeon).", "optB88-vdW single point on a slab in our DFT code, with a search for lower electronic states, 2 runs (76 to 80 atoms): 71 to 161 s each on 16 vCPUs (AMD EPYC, Intel Xeon).", "RPBE single point on a slab in our DFT code, with a search for lower electronic states, 2 runs (76 to 80 atoms): 59 to 78 s each on 16 vCPUs (AMD EPYC).", "searches for saddles and their ends with a learned potential, and not DFT (80 atoms): 18 s on one shared H100.", "rev-vdW-DF2 force constants of an adsorbate by finite differences in our DFT code (80 atoms): 629 s on 16 vCPUs (AMD EPYC)."]}